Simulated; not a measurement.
{"formula": "CsBr", "space_group": "Pm-3m", "property": "relaxed structure and ground state", "method": {"name": "vdW-DF2", "program": "VASP 6.6.1", "in_general": "The crystal is relaxed with density functional theory in VASP, a plane-wave PAW code, using vdW-DF2, a nonlocal van der Waals functional, with spin. DFT starts from a learned potential's guess (PET-MAD or PET-OMat) where that lies near the starting structure, and from the starting structure too where the guess goes far. A few collinear magnetic orders are tried wherever a moment survives, and the relaxation keeps the starting symmetry unless such an order lowers it. All this is at 0 K, for perfectly ordered crystals, without zero-point energy, spin–orbit coupling or a Hubbard U. VASP gives the energies, forces and stresses, and our own optimiser moves the atoms and the cell, with the stress corrected for the finite cutoff."}, "structure": {"cell": {"a": 4.408}, "sites": [["Cs", "1a", 0, 0, 0], ["Br", "1b", 0.5, 0.5, 0.5]], "relaxed_in": "vdW-DF2", "starting_structure": "a measured one from the Crystallography Open Database", "before_relaxation": {"space_group": "Pm-3m", "cell": {"a": 4.286}, "sites": [["Cs", "1a", 0, 0, 0], ["Br", "1b", 0.5, 0.5, 0.5]]}}, "values": {"volume_Å3_per_atom": 42.82, "density_g_per_cm3": 4.13, "formation_energy_eV_per_atom": -1.927, "band_gap_eV": 4.0, "least_direct_gap_eV": 4.02, "magnetic_order": "none"}, "measured": ["Measured at an unlisted temperature: a = 4.286 Å (Wyckoff, Crystal Structures, volume 1, 1963; COD 9008788). That cell is probably in the old kX units, and so may be 0.2% too short. The relaxed volume is 8.8% larger."], "notes_on_the_results": {"notes": ["Relaxed CsBr: space group Pm-3m, 2 atoms in the primitive cell, 42.82 Å³ per atom, 4.13 g/cm³", "Neighbours: Cs has 8 Br at 3.82 Å [CsBr₈ cube]. Br has 8 Cs at 3.82 Å.", "Formation energy: −1.927 eV per atom, from bcc Cs (space group Im-3m) and solid Br₂ (space group Cmce).", "Magnetism: no moments survive from a start with parallel spins.", "Band gap (vdW-DF2): 4.00 eV, indirect, from M to Γ. The least direct gap is 4.02 eV, at Γ."]}, "run_times": {"this_calculation": ["The learned potential PET-MAD, first guess at the structure, which DFT may not use (2 atoms): 14 s on 4 vCPUs (Intel Xeon).", "VASP, vdW-DF2 single point (2 atoms, 54 k-points, spin-polarised, light settings): 12 s on 16 vCPUs (AMD EPYC).", "The learned potential PET-OMat, finite-difference Hessian to precondition DFT's relaxation, 2 runs (2 atoms): 10 to 11 s each on 4 vCPUs (AMD EPYC).", "VASP, vdW-DF2 relaxation, 2 runs (2 atoms, 3 steps): 27 s (256 k-points) and 29 s (54 k-points) on 16 vCPUs (AMD EPYC).", "VASP, vdW-DF2 single point with band energies (2 atoms, 5×5×5 k-mesh, bands at 60 k-points): 15 s on 16 vCPUs (AMD EPYC).", "Together these used 24 vCPU-minutes."]}}